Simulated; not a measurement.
{"title": "HBr turning OH into H₂O, on hydroxylated wurtzite ZnO(0001), with 5.6 bridging OH per nm²", "sort": "an anion's removal by an acid", "process": "chemical etching, by neutral molecules or atoms in a vacuum, with no ions, light or solvent", "equation": "*Zn + *OH + HBr(g) → *Zn–Br + H₂O(g)", "notation": "A star marks an atom that is bound to the rest of the solid, a dot a dangling bond, and (g) one molecule or atom in the gas.", "surface": "hydroxylated wurtzite ZnO(0001), with 5.6 bridging OH per nm².", "molecules": ["HBr, hydrogen bromide"], "series": [{"series": "A molecule parts over two of the surface's atoms (the proton's relay: none; the surface: hydroxylated wurtzite ZnO(0001), with 5.6 bridging OH per nm²; the atoms to which its halves are drawn: Zn and OH)", "what_changes": "the etchant", "here": "HBr"}, {"series": "A molecule parts over two of the surface's atoms (the etchant: HBr; the proton's relay: none; the atoms to which its halves are drawn: a cation and OH)", "what_changes": "the surface and its site", "here": "hydroxylated wurtzite ZnO(0001), with 5.6 bridging OH per nm²; Zn and OH"}], "method": {"slab": "The slab was cut from the bulk crystal, with 4 bilayers, of which the lowest 2 are held. It has one OH for every two top Zn, at places that were sought with the learned potential PET-MAD and ranked in r²SCAN+rVV10. Its back has H on half of the O, which fills its bands. For this record DFT relaxed all but the 54 held atoms of the slab's 114 (Zn₄₈H₁₂O₅₄), in a periodic cell of 11.17 by 11.17 Å at 120° (1.08 nm²) that is 27.5 Å high. The cell's sides and the held atoms' places were set beforehand, with our DFT code, another plane-wave PAW code.", "dft": "Plane-wave PAW DFT in VASP 6.6.1, with a cutoff of 500 eV, the Γ point alone, Gaussian smearing of 0.01 eV and a dipole correction. Each gas is one molecule in a box, at the same cutoff. The PAW datasets are VASP's Br_GW, H_GW, O_GW_new and Zn_GW, whose projectors are applied in real space on slabs. Structures were converged on r²SCAN+rVV10's own forces, to 0.03 eV/Å unless a doubt says otherwise, by our optimiser, in which a learned potential only chooses the next point. Each energy is then a single point from a fresh start, with its total moment held at a whole number. Where a closed shell on a slab had orbitals that polarise easily, or a narrow gap, a start with opposed moments was tried too, and a triplet if that won, if the gap was narrow or, in r²SCAN+rVV10, if one atom had filled and empty levels close together. A molecule with a small gap was tried at other total moments. Other methods began from r²SCAN+rVV10's moments, and on a slab kept an open shell's total. The lowest state is given, and that search can miss a lower one. The values in HSE06-D3(BJ), rev-vdW-DF2 and RPBE are such single points on r²SCAN+rVV10's structures, and not those methods' own minima or saddles. RPBE has no dispersion term, so can put a state that dispersion binds, as it does a large adsorbed molecule, far too high. Short launches in RPBE start each run, seed its spins, and print the charges of r²SCAN+rVV10's orbitals, which they then hold still. Their energies and forces, of which VASP can warn, aren't used. HSE06's exact exchange is on VASP's coarser grid (PRECFOCK = Fast), which by an estimate puts about 1% of such cases off by 0.02 to 0.05 eV, or over 10% of a small value.", "search": "Paths were searched with the potential PET-MAD (PET-MAD-S 1.6, learned from r²SCAN without spin), with D3(BJ) added. From 5 choices of reacting atoms it relaxed 128 poses with the bonds half made, tried to climb from 15 of them to saddles, and drove the bonds from 16 other starts, and found 13 paths, repeats included. The choices were of these sorts: over two bonded atoms; over two atoms that aren't bonded. One of the lowest paths was then tried in DFT. A lower path, or another reaction altogether, may exist. Any barrier between the gas and the path's start wasn't searched for in DFT. Beside those counts, a second search from 31 new starts, with another learned potential, offered DFT one further path. The lowest product was also sought by a second search, from new starts.", "zero_point_terms": "They are harmonic, from the vibrations of 17 atoms at and around the reacting bonds, with all the others held. DFT's are from central differences of 0.03 Å, which soften the turning of an X–H, so that a free H₂'s or HF's reads up to about 200i cm⁻¹. "}, "known_errors": ["This sort of step hasn't been checked against measurements. Where 17 saddles from the same search were set against experiments, mostly for small molecules on silicon and metals, r²SCAN+rVV10's energy from the gas was off by 0.38 eV on average (70% of their mean size), and too low in 16. These checks, and any counts of repeated searches, are from calculations in our DFT code, another code. The quickest 26 of 28 steps that were searched afresh in both codes had the same sort of outcome, though in one a search found only a part of the path. Their r²SCAN+rVV10 barriers and other energies differed by a mean 0.018 eV (under 2%), and by at most 0.05 eV but for two reaction energies (0.13 and 0.28 eV), whose searches probably found different products. The other 2 weren't compared.", "In a random 44 steps with a whole barrier, a harder search from another seed moved that by a mean 0.04 eV (3%), and lowered no highest saddle by over 0.05 eV, but in two it found only a barrier 0.3 or 0.5 eV (5 or 48%) higher. Of eight with a partial or stray path, it lowered one by 1.05 eV (75% of those barriers' mean). Of 11 with no barrier, it gave a saddle in one. ", "Energies are electronic ones, extrapolated to no smearing, with no zero-point, thermal or entropy terms and no spin–orbit coupling. They hold for this slab and coverage, and the slab's size wasn't varied for this case."], "doubts": ["The slab is undoped, so the field of the crystal's spontaneous polarisation isn't screened by carriers."], "reacting_bonds": {"mechanism_searched": "The molecule's Br goes to Zn. Its H goes to OH, which leaves as H₂O.", "site_and_mechanism": "over two bonded atoms", "bonds_to_form": ["Zn91–Br115", "O105–H116"], "bonds_to_break": ["Br115–H116"], "bonds_free_to_break_or_stay": ["O105–Zn91", "O105–Zn94", "O105–Zn99"]}, "outcome": "No barrier was found along this path. DFT followed it downhill to the reacted state. It starts 0.12 eV below the reactants apart, with the gas's nearest atom 2.8 Å from one of the surface's. The step's largest rise is from the path's end to the products apart.", "values": [{"quantity": "barrier from the path's start to its end", "definition": "No saddle was found, in r²SCAN+rVV10. The other methods didn't test that.", "eV": {"r²SCAN+rVV10": 0.0}}, {"quantity": "largest rise", "definition": "Each method's own largest rise from one state to a later one, between the reactants and the products, among the states that it calculated. In r²SCAN+rVV10 it's from the path's end to the products apart. In r²SCAN+rVV10 its surface after the step lies 0.20 eV above the lowest product found, so a better way to the gas may need up to that much less.", "eV": {"r²SCAN+rVV10": 1.18, "HSE06-D3(BJ)": 1.09, "rev-vdW-DF2": 1.04, "RPBE": 0.61}, "agreement": "The slab's 3 methods with dispersion span 0.14 eV, or 12% of r²SCAN+rVV10's value.", "zero_point_term_to_add_eV": {"r²SCAN+rVV10": -0.11}}, {"quantity": "reaction energy", "definition": "The energy of the products apart less that of the reactants apart. It's negative where the step releases energy. The surface after was relaxed from this path's end, and may not be in its lowest form.", "eV": {"r²SCAN+rVV10": -1.22, "HSE06-D3(BJ)": -1.46, "rev-vdW-DF2": -1.16, "RPBE": -1.09}, "agreement": "The slab's 3 methods with dispersion agree on the sign, and span 0.30 eV, or 25% of r²SCAN+rVV10's value. RPBE, without dispersion, has the same sign as r²SCAN+rVV10.", "zero_point_term_to_add_eV": {"r²SCAN+rVV10": 0.09}}, {"quantity": "reaction energy to the lowest product found", "definition": "The same equation's energy, to the lowest product of a separate search over sites and conformers, which a learned potential proposed and DFT relaxed. No path to that product was calculated. This case's series take this value. Its route or site: over two bonded atoms. In it Zn92 is bonded to O85, O80, O83 and O106; Zn95 is bonded to O88, O81, O83 and O107; Zn97 is bonded to O79, O85, O88 and Br115; Br115 is bonded to Zn97.", "eV": {"r²SCAN+rVV10": -1.43, "HSE06-D3(BJ)": -1.66, "rev-vdW-DF2": -1.38, "RPBE": -1.37}, "agreement": "The slab's 3 methods with dispersion agree on the sign, and span 0.28 eV, or 20% of r²SCAN+rVV10's value. RPBE, without dispersion, has the same sign as r²SCAN+rVV10."}, {"quantity": "reaction energy before anything leaves", "definition": "The energy of the path's end less that of the reactants apart.", "eV": {"r²SCAN+rVV10": -2.4, "HSE06-D3(BJ)": -2.55, "rev-vdW-DF2": -2.2, "RPBE": -1.7}, "agreement": "The slab's 3 methods with dispersion agree on the sign, and span 0.35 eV, or 15% of r²SCAN+rVV10's value. RPBE, without dispersion, has the same sign as r²SCAN+rVV10.", "zero_point_term_to_add_eV": {"r²SCAN+rVV10": 0.2}}, {"quantity": "desorption energy of what leaves", "definition": "The energy of the products apart less that of the path's end. It includes the surface's relaxation afterwards, and no barrier to it was searched for. In r²SCAN+rVV10 its surface after the step lies 0.20 eV above the lowest product found, so a better way to the gas may need up to that much less.", "eV": {"r²SCAN+rVV10": 1.18, "HSE06-D3(BJ)": 1.09, "rev-vdW-DF2": 1.04, "RPBE": 0.61}, "agreement": "The slab's 3 methods with dispersion agree on the sign, and span 0.14 eV, or 12% of r²SCAN+rVV10's value. RPBE, without dispersion, has the same sign as r²SCAN+rVV10.", "zero_point_term_to_add_eV": {"r²SCAN+rVV10": -0.11}}], "states": {"about": "All of these are r²SCAN+rVV10's, unless a key names another method. An atom's number is its place in the cell, and a bonded neighbour is any atom within about 1.3 times the sum of the covalent radii, which at a saddle can be a mere contact. Energies count from the surface before the step, with any arriving gas far away. Stiff vibrations are the harmonic ones above 1300 cm⁻¹, of the atoms around the reacting bonds alone. A slab's gap and edges are those of the whole thin slab at its k-points, surface states and underside included, so they aren't the material's own. Where a molecule has no bound empty level, its LUMO is a state of its box. The dipole is the whole cell's, and is positive where its positive end is on top. Bader's charges are from VASP's smooth valence density, in basins that critic2 found, and in tests lay up to 0.23 e from those of our DFT code (about 6% of Si's, and 10% of H's). ", "in_order": [{"state": "the surface before the step", "is": "a minimum", "lengths_Å": {"O105–Zn91": 2.2, "O105–Zn94": 2.2, "O105–Zn99": 2.1}, "stiff_vibrations_per_cm": [3815, 3816, 3816], "bonded_neighbours_Å": {"Zn91": "O87 1.98, O82 2.05, O79 2.06, O105 2.20, O108 2.21", "Zn94": "O90 1.98, O80 2.05, O82 2.06, O105 2.20, O106 2.21", "Zn99": "O87 1.94, O90 1.94, O81 1.95, O105 2.10", "O105": "H111 0.96, Zn99 2.10, Zn94 2.20, Zn91 2.20"}, "bader_charges_e": {"Zn91": 1.32, "Zn94": 1.32, "Zn99": 1.26, "O105": -1.3}, "gap_eV": {"r²SCAN+rVV10": 1.53, "HSE06-D3(BJ)": 2.83}, "band_edges_from_the_vacuum_eV": {"r²SCAN+rVV10": {"highest_filled": -4.23, "lowest_empty": -2.7}, "HSE06-D3(BJ)": {"highest_filled": -5.01, "lowest_empty": -2.18}}, "dipole_e_Å": 0.34}, {"state": "the arriving gas", "is": "a molecule of HBr", "lengths_Å": {"Br115–H116": 1.42}, "stiff_vibrations_per_cm": [2650], "bonded_neighbours_Å": {"Br115": "H116 1.42", "H116": "Br115 1.42"}, "bader_charges_e": {"Br115": -0.13, "H116": 0.13}, "homo_lumo_gap_eV": {"r²SCAN+rVV10": 6.77, "HSE06-D3(BJ)": 7.31}}, {"state": "the path's start", "is": "no minimum, but the point from which DFT's free relaxation began, as the potential's search placed it", "energy_eV": -0.12, "lengths_Å": {"Zn91–Br115": 5.21, "O105–H116": 3.33, "Br115–H116": 1.42, "O105–Zn91": 2.24, "O105–Zn94": 2.2, "O105–Zn99": 2.11}}, {"state": "the path's end", "is": "a minimum", "energy_eV": -2.4, "lengths_Å": {"Zn91–Br115": 2.54, "O105–H116": 0.97, "Br115–H116": 3.08, "O105–Zn91": 3.49, "O105–Zn94": 3.31, "O105–Zn99": 2.1}, "stiff_vibrations_per_cm": [1649, 2776, 3705, 3787, 3817], "bonded_neighbours_Å": {"Zn91": "O79 2.00, O87 2.00, O82 2.10, O108 2.26, Br115 2.54", "Zn94": "O82 1.96, O90 1.96, O80 1.99, O106 2.13", "Zn99": "O81 1.92, O87 1.93, O90 1.94, O105 2.10", "O105": "H116 0.97, H111 1.02, Zn99 2.10", "Br115": "Zn91 2.54, Zn100 2.84", "H116": "O105 0.97"}, "bader_charges_e": {"Zn91": 1.26, "Zn94": 1.28, "Zn99": 1.27, "O105": -1.32, "Br115": -0.68, "H116": 0.64}, "gap_eV": {"r²SCAN+rVV10": 1.6, "HSE06-D3(BJ)": 2.91}, "dipole_e_Å": -0.22, "other_bonds_since_the_reactants": "Zn100–Br115 formed, and Zn92–O106 parted"}, {"state": "the surface after the step", "is": "a minimum", "lengths_Å": {"Zn91–Br115": 2.59}, "stiff_vibrations_per_cm": [3815, 3819], "bonded_neighbours_Å": {"Zn91": "O79 2.01, O87 2.02, O82 2.09, O108 2.19, Br115 2.59", "Zn94": "O82 1.97, O90 1.98, O80 2.01, O106 2.03", "Zn99": "O81 1.88, O90 1.88, O87 1.89", "Br115": "Zn91 2.59, Zn100 2.74"}, "bader_charges_e": {"Zn91": 1.28, "Zn94": 1.29, "Zn99": 1.22, "Br115": -0.66}, "gap_eV": {"r²SCAN+rVV10": 1.6, "HSE06-D3(BJ)": 2.9}, "band_edges_from_the_vacuum_eV": {"r²SCAN+rVV10": {"highest_filled": -5.23, "lowest_empty": -3.63}, "HSE06-D3(BJ)": {"highest_filled": -6.04, "lowest_empty": -3.14}}, "dipole_e_Å": -0.25, "other_bonds_since_the_reactants": "Zn100–Br115 formed, and Zn92–O106 parted"}, {"state": "the leaving gas", "is": "a molecule of H₂O", "lengths_Å": {"O105–H116": 0.96}, "stiff_vibrations_per_cm": [1636, 3780, 3883], "bonded_neighbours_Å": {"O105": "H116 0.96, H111 0.96", "H116": "O105 0.96"}, "bader_charges_e": {"O105": -1.23, "H116": 0.62}, "homo_lumo_gap_eV": {"r²SCAN+rVV10": 7.2, "HSE06-D3(BJ)": 7.96}}]}, "structures": {"about": "Positions in Å of the reacting groups and the atoms that hold them, with the vacuum along +z. The minima and saddles are r²SCAN+rVV10's. The slab is periodic in its plane, so two bonded atoms may be printed a cell apart.", "the path's start": "O79 1.81 -0.04 14.97; O80 1.81 6.42 14.98; O81 -3.77 3.19 14.98; O82 1.81 3.19 14.99; O87 -1.03 1.59 14.62; O90 -1.04 4.81 14.62; Zn91 0.70 1.57 15.59; Zn94 0.69 4.81 15.59; Zn99 -1.85 3.20 15.33; Zn100 3.73 3.20 15.32; O105 -0.29 3.21 16.74; O106 -0.30 6.43 16.72; O108 -0.28 -0.02 16.72; H111 -0.48 3.25 17.69; Br115 1.40 2.46 20.67; H116 1.74 2.57 19.30", "the path's end": "O79 1.84 -0.17 14.92; O80 1.78 6.53 14.98; O81 -3.86 3.20 14.88; O82 1.70 3.25 14.92; O87 -0.92 1.61 14.73; O90 -1.06 4.71 14.59; Zn91 0.88 1.44 15.60; Zn94 0.73 4.89 15.37; Zn99 -1.98 3.14 15.27; Zn100 3.62 3.12 15.52; O105 -1.49 3.37 17.30; O106 -0.54 5.73 16.87; O108 -0.31 -0.13 16.71; H111 -1.10 4.31 17.30; Br115 2.20 1.98 17.70; H116 -0.77 2.79 17.59"}, "run_times": ["search for the step's paths with the learned potential PET-MAD and D3(BJ) (116 atoms): 2,844 s on 16 vCPUs (AMD EPYC).", "starts for a second search with the learned potential PET-MAD and D3(BJ) (116 atoms): 436 s on 8 vCPUs (AMD EPYC).", "searches for saddles and their ends with a learned potential, and not DFT (116 atoms): 37 s on one shared H100.", "single points on a second search's paths with the learned potential PET-MAD and D3(BJ) (116 atoms): 140 s on 4 vCPUs (AMD EPYC).", "r²SCAN+rVV10 relaxation in VASP, with the learned potential PET-MAD choosing the steps, 7 runs (113 to 114 atoms): 600 to 1,331 s each on 32 vCPUs (AMD EPYC).", "r²SCAN+rVV10 single point in VASP, after a rough start in RPBE, 9 runs (113 to 116 atoms): 469 to 940 s each on 32 vCPUs (AMD EPYC, Intel Xeon).", "r²SCAN+rVV10 relaxation of a molecule in VASP, with the learned potential PET-MAD choosing the steps, 2 runs (2 to 3 atoms): 61 to 259 s each on 8 vCPUs (AMD EPYC, Intel Xeon).", "r²SCAN+rVV10 single point of a molecule in VASP, after a rough start in RPBE, 2 runs (2 to 3 atoms): 95 to 190 s each on 8 vCPUs (AMD EPYC, Intel Xeon).", "r²SCAN+rVV10 search for saddles and their ends in VASP, with the learned potential PET-MAD choosing the steps (116 atoms): 3,711 s on 32 vCPUs (AMD EPYC).", "search for the lowest product with the learned potential PET-MAD and D3(BJ) (116 atoms): 382 s on 16 vCPUs (AMD EPYC).", "first guesses at the step's saddles with the learned potential PET-MAD and D3(BJ) (116 atoms): 321 s on 16 vCPUs (AMD EPYC).", "relaxations with a learned potential, and not DFT (113 atoms): 22 s on one shared H100.", "checks of the proposed structures with the learned potential PET-MAD and D3(BJ) (116 atoms): 32 s on 8 vCPUs (AMD EPYC).", "relaxations with the learned potential PET-MAD and D3(BJ) (113 atoms): 38 s on 8 vCPUs (AMD EPYC).", "rev-vdW-DF2 single point in VASP, after a rough start in RPBE, 4 runs (113 to 116 atoms): 601 to 675 s each on 16 vCPUs (AMD EPYC, Intel Xeon).", "RPBE single point in VASP, after a rough start in RPBE, 4 runs (113 to 116 atoms): 431 to 559 s each on 16 vCPUs (AMD EPYC, Intel Xeon).", "HSE06-D3(BJ) single point in VASP, after a rough start in RPBE, 4 runs (113 to 116 atoms): 856 to 1,901 s each on 32 vCPUs (AMD EPYC, Intel Xeon).", "rev-vdW-DF2 single point of a molecule in VASP, after a rough start in RPBE, 2 runs (2 to 3 atoms): 32 to 38 s each on 8 vCPUs (AMD EPYC).", "RPBE single point of a molecule in VASP, after a rough start in RPBE, 2 runs (2 to 3 atoms): 15 to 20 s each on 8 vCPUs (AMD EPYC).", "HSE06-D3(BJ) single point of a molecule in VASP, after a rough start in RPBE, 2 runs (2 to 3 atoms): 23 to 30 s each on 8 vCPUs (AMD EPYC).", "r²SCAN+rVV10 force constants by finite differences in VASP, 3 runs (113 to 116 atoms): 13,793 to 18,259 s each on 32 vCPUs (AMD EPYC, Intel Xeon).", "r²SCAN+rVV10 force constants by finite differences in VASP, 2 runs (2 to 3 atoms): 238 to 495 s each on 8 vCPUs (AMD EPYC)."]}